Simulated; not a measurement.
{"formula": "CsAuCl3", "space_group": "I4/mmm", "property": "relaxed structure and ground state", "method": {"name": "vdW-DF3-opt2", "program": "VASP 6.6.1", "in_general": "The crystal is relaxed with density functional theory in VASP, a plane-wave PAW code, using vdW-DF3-opt2, a nonlocal van der Waals functional, with spin. DFT starts from a learned potential's guess (PET-MAD or PET-OMat) where that lies near the starting structure, and from the starting structure too where the guess goes far. A few collinear magnetic orders are tried wherever a moment survives, and the relaxation keeps the starting symmetry unless such an order lowers it. All this is at 0 K, for perfectly ordered crystals, without zero-point energy, spin–orbit coupling or a Hubbard U. VASP gives the energies, forces and stresses, and our own optimiser moves the atoms and the cell, with the stress corrected for the finite cutoff."}, "values": {"volume_Å3_per_atom": 29.23, "density_g_per_cm3": 4.96, "formation_energy_eV_per_atom": -1.235, "band_gap_eV": 0.44, "least_direct_gap_eV": 0.48, "magnetic_order": "none"}, "structure": {"cell": {"a": 7.353, "c": 10.81}, "sites": [["Cs", "4d", 0, 0.5, 0.25], ["Au", "2a", 0, 0, 0], ["Au", "2b", 0, 0, 0.5], ["Cl", "4e", 0, 0, 0.2149], ["Cl", "8h", 0.2734, 0.2734, 0]], "relaxed_in": "vdW-DF3-opt2", "starting_structure": "a measured one from the Crystallography Open Database", "before_relaxation": {"space_group": "I4/mmm", "cell": {"a": 7.49, "c": 10.87}, "sites": [["Cs", "4d", 0, 0.5, 0.25], ["Au", "2a", 0, 0, 0], ["Au", "2b", 0, 0, 0.5], ["Cl", "4e", 0, 0, 0.212], ["Cl", "8h", 0.272, 0.272, 0]]}}, "measured": ["Measured at an unlisted temperature: a = 7.490 Å and c = 10.870 Å (Elliott and Pauling, Journal of the American Chemical Society, 1938; COD 1010201). Cells that old were often given in kX units, and so may be 0.2% too short. The relaxed volume is 4.2% smaller. In the measured cell, the relaxed fractional coordinates put every atom within 0.04 Å of its measured place."], "notes_on_the_results": {"notes": ["Relaxed CsAuCl₃: space group I4/mmm, 10 atoms in the primitive cell, 29.23 Å³ per atom, 4.96 g/cm³", "Neighbours: Cs has 12 Cl (4 at 3.70 and 8 at 3.76 Å) [CsCl₁₂ cuboctahedron]. Au1 has 6 Cl (2 at 2.32 and 4 at 2.84 Å, the nearest two 180° apart). Au2 has 6 Cl (4 at 2.36 and 2 at 3.08 Å) [AuCl₄ square]. Cl1 has 2 Au at 2.32 and 3.08 Å (180° apart) and 4 Cs at 3.70 Å. Cl2 has 2 Au at 2.36 and 2.84 Å (180° apart) and 4 Cs at 3.76 Å.", "Formation energy: −1.235 eV per atom, from bcc Cs (space group Im-3m), fcc Au (space group Fm-3m) and Cl₂ molecules.", "Magnetism: no moments survive from a start with parallel spins.", "Band gap (vdW-DF3-opt2): 0.44 eV, indirect, from a point near k = (0.4, 0, 0) to a point near k = (0.5, 0, 0). At their nearest, the two edges' k-points lie 0.09 Å⁻¹ apart. The least direct gap is 0.48 eV, at a point near k = (0.47, 0, 0). Here k is in the reciprocal axes of the conventional cell."]}, "run_times": {"this_calculation": ["VASP, vdW-DF3-opt2 single point, 3 runs (10 atoms): from 51 s (75 k-points) to 71 s (4×4×4 k-mesh) on 16 vCPUs (AMD EPYC), summing to 3.0 min.", "The learned potential PET-OMat, finite-difference Hessian to precondition DFT's relaxation (10 atoms): 11 s on 4 vCPUs (Intel Xeon).", "VASP, vdW-DF3-opt2 relaxation (10 atoms, 3×3×3 k-mesh, 4 steps): 2.6 min on 16 vCPUs (Intel Xeon).", "VASP, vdW-DF3-opt2 single point with band energies (10 atoms, 75 k-points, bands at 86 k-points): 2.3 min on 16 vCPUs (AMD EPYC).", "Together these used 2.1 vCPU-hours."]}}